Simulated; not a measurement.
{"formula": "La2Mg15In2", "space_group": "R-3m", "property": "orbital make-up of the electronic states", "method": {"name": "r²SCAN, with Löwdin's projections of the states", "program": "our DFT code", "known_error": "In our tests on 61 crystals, our DFT code and VASP agreed within 0.05 eV on a centre and 1 point on a share nine times in ten, but another choice of orbitals often changes a share by 10 to 60% of itself, and typically moves a centre by 0.1 eV, or by 0.3 for an early metal's d and 0.7 for a metal's p."}, "notes": ["Our DFT code projects the states on free atoms' orbitals, made orthogonal by Löwdin's method, and our own script averages over energy, so counts and shares are approximate.", "A shell's centre is the mean energy of the middle 80% of its filled states, over all its element's atoms, and its marks are the means around their 10% and 90% points. Its count includes its share of the bonds, so a formally empty shell has one too.", "Energies are from the Fermi level, and states are counted down to −12 eV, or −17 for La 5d, In 5s and In 5p. A shell may have gaps between its marks, so its centre is a mean and needn't be a level. Weight in a distant band can pull a mark far out, and the centre too.", "Densities of states are of both spins, and are converged to about 5%, except beside narrow peaks and in dips. Those at the Fermi level are averaged over about 0.1 eV, so beside a steep edge they take in its tail.", "The d shell of La is wide enough to take in part of the neighbours' states, so its weight in the filled states and at the Fermi level can be too high.", "The f shell of La is empty in the free atom, so its count is mixed in from other states, and its weight in the filled states and at the Fermi level depends much on the projection.", "These states are calculated without spin–orbit coupling, which would split In 5p."], "caution": "Some of these results are doubtful; see the notes after them.", "values": {"filled_shells": {"La 5d": {"electrons_per_atom": 3.0, "centre_eV": -1.41, "lower_mark_eV": -3.6, "upper_mark_eV": -0.4}, "La 4f": {"electrons_per_atom": 0.1, "centre_eV": -0.9, "lower_mark_eV": -2.6, "upper_mark_eV": -0.1}, "In 5s": {"electrons_per_atom": 1.5, "centre_eV": -5.69, "lower_mark_eV": -7.7, "upper_mark_eV": -2.6}, "In 5p": {"electrons_per_atom": 3.3, "centre_eV": -2.57, "lower_mark_eV": -5.5, "upper_mark_eV": -0.7}}, "states_at_the_fermi_level_per_eV_per_atom": 0.3, "mean_states_per_eV_per_atom_in_ranges_from_the_fermi_level": {"−1.5 to 0 eV": 0.46, "−0.3 to 0 eV": 0.28, "0 to 0.3 eV": 0.36, "0 to 1.5 eV": 0.69}, "shares_at_the_fermi_level_percent": {"La 5d": 28, "In 5p": 10, "La 4f": 4, "In 5s": 1, "the rest": 57}, "states_at_the_fermi_level_per_eV_per_atom_of_its_element": {"La 5d": 0.8, "La 4f": 0.11, "In 5s": 0.038, "In 5p": 0.29}}, "structure": {"cell": {"a": 10.296, "c": 15.191}, "sites": [["La", "6c", 0, 0, 0.327], ["Mg", "9d", 0.5, 0, 0.5], ["Mg", "18f", 0.3027, 0, 0], ["Mg", "18h", 0.1632, 0.8368, 0.488], ["In", "6c", 0, 0, 0.0988]], "relaxed_in": "r²SCAN", "starting_structure": "a calculated one from the Alexandria database"}, "ground_state": {"method": "r²SCAN", "program": "our DFT code", "energy_above_hull_meV_per_atom": 27, "magnetic_order": "none"}, "notes_on_the_results": {"notes": ["Within 1.5 eV of the Fermi level the density of states, per eV and atom and averaged over about 0.1 eV, is highest (2.71) at the upper end of that range. Within 1.5 eV of the Fermi level it is lowest (0.28) at −0.20 eV.", "The rest of the states lies in shells that aren't named, such as most elements' outer s, or in no orbital, as between the atoms. At the Fermi level it is so large that the named shells are a poor description. Most metals' empty p shells aren't projected on, so their neighbours' counts and shares take in part of that weight."]}, "run_times": {"this_property": ["Our DFT code, r²SCAN single point with density of states (19 atoms, 5×5×5 k-mesh, 9×9×9 k-mesh for the density of states): 33 s on 16 vCPUs (AMD EPYC)."]}}